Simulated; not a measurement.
{"formula": "La6UO12", "space_group": "R-3", "property": "Bader charges", "method": {"name": "r²SCAN, with Bader's analysis of the density", "program": "our DFT code", "known_error": "In our tests on over 100 crystals, our DFT code's and VASP's mean charges of an element differed by 0.01 e in the median, and by about 0.3 e at most, in perchlorates, where our DFT code's match a calculation with all the electrons."}, "notes": ["Sites are numbered by element in the order of the structure's list, and are given only where an element's atoms differ by 0.05 e or more.", "A Bader charge is not an oxidation state: in a salt it's usually smaller, and in an alloy it also counts how the atoms share the space.", "Our own script averages the atoms' charges, and gives any maximum of the density on a bond between two like atoms of a non-metal or metalloid to those atoms.", "The values leave out spin–orbit coupling.", "The remaining notes are on the crystal's structure and ground state.", "Where empty 5f levels set the gap, that in r²SCAN can be far narrower than a hybrid functional's, and we haven't tested it against measurement.", "With spin–orbit coupling a gap in r²SCAN is usually too narrow, so it needn't be nearer the real one than the gap without."], "values": {"mean_charges_e": {"La": 2.14, "U": 2.95, "O": -1.31}, "charges_of_unlike_sites_e": {"O1": -1.38, "O2": -1.25}, "mean_basin_volumes_Å3": {"La": 19.1, "U": 14.8, "O": 15.6}}, "structure": {"cell": {"a": 10.479, "c": 9.994}, "sites": [["La", "18f", 0.0437, 0.2533, 0.6465], ["U", "3a", 0, 0, 0], ["O", "18f", 0.0351, 0.2255, 0.4025], ["O", "18f", 0.0404, 0.1892, 0.8934]], "relaxed_in": "r²SCAN", "starting_structure": "a calculated one from the Materials Project"}, "ground_state": {"method": "r²SCAN", "program": "our DFT code", "energy_above_hull_meV_per_atom": 0, "magnetic_order": "none"}, "run_times": {"this_property": ["Our DFT code, r²SCAN single point with Bader charges (19 atoms, 144 k-points): 11 s on 16 vCPUs (AMD EPYC)."]}}